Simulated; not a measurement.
{"formula": "NbAu8", "space_group": "I4/mmm", "property": "electric field gradients and quadrupole couplings", "method": {"name": "r²SCAN", "program": "dft", "known_error": "These runs use the DFT code's usual PAW data, as the ground state did."}, "notes": ["The gradients are for atoms at rest. Vzz is the tensor's principal value of largest size. A coupling is the size of eQVzz/h, for the isotope's tabulated quadrupole moment Q (Stone, IAEA, INDC(NDS)-0833, 2021). A site's number counts its element's sites in the structure's order.", "Spin–orbit coupling is left out, which can move the gradients at and beside Au. In our tests it moved some heavy elements' by next to nothing, and Bi's in Bi₂Se₃ by over half."], "caution": "Some of these results are doubtful; see the notes after them.", "structure": {"cell": {"a": 8.972, "c": 3.941}, "sites": [["Nb", "2a", 0, 0, 0], ["Au", "8h", 0.3384, 0.3384, 0], ["Au", "8i", 0.3301, 0, 0]], "relaxed_in": "r²SCAN", "starting_structure": "a calculated one from the Alexandria database"}, "values": {"sites": {"Nb": {"Vzz_1e21_V_per_m2": -3.69, "asymmetry": 0.05, "isotope": "93Nb", "quadrupole_coupling_size_MHz": 28.5, "highest_NQR_line_MHz": 4.76}, "Au1": {"Vzz_1e21_V_per_m2": 7.8, "asymmetry": 0.76, "Vzz_axis": "along c", "isotope": "197Au", "quadrupole_coupling_size_MHz": 103, "highest_NQR_line_MHz": 56.3}, "Au2": {"Vzz_1e21_V_per_m2": -0.98, "asymmetry": 0.45, "Vzz_axis": "along c", "isotope": "197Au", "quadrupole_coupling_size_MHz": 13.0, "highest_NQR_line_MHz": 6.7}}}, "ground_state": {"method": "r²SCAN", "program": "dft", "energy_above_hull_meV_per_atom": 86, "magnetic_order": "antiferromagnetic", "kind_of_order_is_decided_in_this_method": false}, "notes_on_the_results": {"notes": ["At Au2, a coarser mesh of k-points changes the gradient by 9%.", "By Löwdin's projections in the DFT code, Au1's d orbitals hold 9.67 electrons, and dxy + dx²−y² − (dxz + dyz)/2 − dz² is +0.05, with z along the axis of Vzz; Au2's d orbitals hold 9.74 electrons, and dxy + dx²−y² − (dxz + dyz)/2 − dz² is −0.02, with z along the axis of Vzz. These counts move charge from anions to cations, so they compare only between sites with like neighbours, and to about 0.03 electron. A positive imbalance makes Vzz more positive, but uneven p orbitals, which aren't counted, often outweigh it.", "The gradient at Au1 and Au2 is less sure than the known error says. Those of linear gold(I) were 11 to 38% too small, and those of square-planar gold(III) up to 1.9 mm/s off, most of all where the measured one is near zero.", "At Nb, a coarser mesh of k-points may change the gradient by up to a quarter, or by 0.04 × 10²¹ V/m² where it is small.", "The gradients are those of the magnetic state, whose order, uneven filling of the orbitals or slight distortion can give a site a gradient or an asymmetry that the structure's symmetry forbids. Where it makes a site's atoms differ, the largest is given. Vzz runs from −0.98 to −0.93 at Au2. An NQR line leaves out the hyperfine field of that order, which would split it.", "The remaining notes are on the crystal's structure and ground state.", "The magnetic order is undecided, since the lowest states are too close to rank with confidence. Only some starts reach its moments, and DFT often gives such a metal moments that the real one lacks, so this one's may not be real.", "We don't give the band gap with spin–orbit coupling, which is in doubt."]}, "run_times": {"this_property": ["r²SCAN single point with electric field gradients, 3 runs (18 atoms, 700 k-points, spin-polarised): 2.2 to 6.0 min each on 16 vCPUs (Intel Xeon), summing to 12 min.", "r²SCAN search for the lowest filling of the orbitals with electric field gradients (18 atoms, 700 k-points, spin-polarised): 12 min on 16 vCPUs (Intel Xeon).", "r²SCAN single point with electric field gradients on a coarser k-mesh as a check (18 atoms, 320 k-points, spin-polarised): 87 s on 16 vCPUs (Intel Xeon).", "r²SCAN single point (18 atoms, 324 k-points, spin-polarised): 2.5 min on 16 vCPUs (Intel Xeon).", "Together these used 7.3 vCPU-hours."]}}